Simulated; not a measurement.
{"formula": "CaInAlF6", "space_group": "P312", "property": "refractive index and optical absorption", "method": {"name": "r²SCAN by independent particles, moved to HSE06's gap, without excitons, local fields, phonons or spin–orbit coupling", "program": "dft", "known_error": "In our tests on 54 crystals with direct gaps over 1.2 eV, it missed the refractive index measured below the gap by 3% on average, while Abbe numbers were about a quarter too high, and absorption near the edge was often only half the measured."}, "notes": ["The onsets rest on HSE06's gap, which is too narrow in such halides, and leave out excitons, which lower a real edge and so take back part of that error. In our tests on five, that gap lay from 1.5 eV under the measured edge of absorption to 0.3 above it.", "The remaining notes are on the crystal's structure and ground state.", "The gap of a halide in r²SCAN is typically 25 to 35% too narrow, by our tests."], "structure": {"cell": {"a": 5.573, "c": 5.645}, "sites": [["Ca", "1a", 0, 0, 0], ["In", "1d", "1/3", "2/3", 0.5], ["Al", "1e", "2/3", "1/3", 0], ["F", "6l", 0.3904, 0.0725, 0.8172]], "relaxed_in": "r²SCAN", "starting_structure": "a calculated one from the Alexandria database"}, "values": {"refractive_index_at_long_wavelengths": 1.54, "electronic_permittivity": 2.37, "refractive_index_at_589_nm": 1.57, "refractive_index_at_589_nm_by_polarisation": {"across c": 1.57, "along c": 1.55}, "birefringence_at_long_wavelengths": 0.023, "birefringence_at_589_nm": 0.028, "abbe_number": 28, "onset_of_direct_absorption_at_1_per_μm_eV": 5.26, "onset_above_band_gap_eV": 0.14, "onset_of_direct_absorption_at_10_per_μm_eV": 5.29, "direct_absorption_at_589_nm_per_μm": 0, "efficiency_of_an_ideal_solar_cell_0.5_μm_thick_by_direct_absorption_percent": 0.0}, "ground_state": {"method": "r²SCAN", "program": "dft", "energy_above_hull_meV_per_atom": 85, "magnetic_order": "none"}, "notes_on_the_results": {"notes": ["Every transition is moved up by 0.73 eV, which makes the least direct gap 5.26 eV, as in HSE06. The band gap in HSE06 is 5.11 eV, and without phonons nothing is absorbed between the two.", "The transition across r²SCAN's least direct gap, at M, is allowed: its Kane energy 2|p|²/m is 2.30 eV, as a mean over polarisations (3.5 across c and 0.00 along c).", "Some polarisation reaches 1 per μm at 5.26 eV, and at 5.56 eV all of them do, a spread of 0.30 eV. By axis, it is first reached at 5.26 eV across c and 5.56 eV along c.", "Up to 12 eV, the mean ε₂, smoothed, has peaks of 2.9 at 5.9 eV, 3.9 at 6.7 eV, 1.2 at 9.9 eV and 0.88 at 11.3 eV."]}, "run_times": {"this_property": ["HSE06 single point with band energies (9 atoms, 4×4×4 k-mesh, bands at 1 k-point): 23 s on 16 vCPUs (AMD EPYC).", "r²SCAN single point with independent-particle optics, 2 runs (9 atoms, 5×5×5 k-mesh): 8 s (1 k-point for the optics, 25 empty bands) and 4.0 min (37 empty bands) on 4 vCPUs (AMD EPYC).", "Together these used 23 vCPU-minutes."]}}